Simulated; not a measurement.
{"formula": "CdTe", "space_group": "P6_3mc", "property": "spin–orbit splittings at the band edges", "method": {"name": "r²SCAN with spin–orbit coupling", "program": "dft", "known_error": "In our tests on 11 semiconductors with no atom heavier than tellurium, r²SCAN's split-off energies were typically 5% under the measured ones (in Carrier and Wei, arXiv:cond-mat/0403409), while its gaps are usually too narrow, and its spin splittings have had only one test against measurement (Sakano et al., arXiv:1205.3005)."}, "notes": ["The bands, and so the gap, were made self-consistent with spin–orbit coupling, with no atom moved.", "The remaining notes are on the crystal's structure and ground state.", "The gap in r²SCAN+rVV10 is typically 20 to 30% too narrow, by our tests.", "With spin–orbit coupling a gap in r²SCAN+rVV10 is usually too narrow, so it needn't be nearer the real one than the gap without."], "structure": {"cell": {"a": 4.605, "c": 7.55}, "sites": [["Cd", "2b", "1/3", "2/3", 0], ["Te", "2b", "1/3", "2/3", 0.3742]], "relaxed_in": "r²SCAN+rVV10", "starting_structure": "a calculated one from the Materials Project"}, "values": {"r²SCAN_gap_without_the_coupling_eV": 1.27, "r²SCAN_gap_with_the_coupling_eV": 1.01, "valence_top_at": "Γ", "conduction_bottom_at": "Γ", "valence_spin_splitting_meV": 0, "valence_spin_splitting_coefficient_α_eV_Å": "under 0.05", "conduction_spin_splitting_meV": 0, "conduction_spin_splitting_coefficient_α_eV_Å": 0.13}, "measured": ["Measured on CdTe (P63mc): band gap 1.47 eV (film, UV-Vis absorption)."], "ground_state": {"method": "r²SCAN+rVV10", "program": "dft", "energy_above_hull_meV_per_atom": 0, "magnetic_order": "none"}, "notes_on_the_results": {"notes": ["Without the coupling, the valence edge at Γ has three levels within 71 meV. With it, the second pair of levels there lies 47 meV lower than the first, and the third 809 meV lower. The closest fit to one threefold level has a split-off energy of 784 meV. That doesn't count as a value, since without the coupling another level lies 760 meV lower, and the coupling here may be strong enough to mingle the two.", "Without the coupling, the conduction edge isn't a threefold level that lies clear of the other bands, so it gets no split-off energy.", "Spins at the valence edge: the band's two branches lie within 1 meV of each other. Near Γ they have no splitting that is linear in k, or one with a coefficient under 0.05 eV Å.", "Spins at the conduction edge: the band's two branches lie within 1 meV of each other. Near Γ they part by 2αk, with a linear coefficient α of 0.13 eV Å across [0 0 1] and next to nothing along it. The spins circle round the point at right angles to k, in Rashba's pattern. Their component along any one axis makes up at most 50% of their squared length, with each direction of k weighted by its splitting squared."]}, "run_times": {"this_property": ["r²SCAN single point, 2 runs (4 atoms): 5 s (75 k-points) and 7 s (320 k-points) on 4 vCPUs (Intel Xeon).", "r²SCAN single point with band energies, 2 runs (4 atoms, 75 k-points): 4 s (bands at 3 k-points) and 15 s (bands at 60 k-points) on 4 vCPUs.", "r²SCAN+SOC single point with band energies (4 atoms, 75 k-points, with a search for the band edges): 19 s on 16 vCPUs (AMD EPYC).", "Together these used 7.1 vCPU-minutes."]}}